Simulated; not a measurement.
{"material": "Ce(111) on Ta-ended Ta₂B(001) (CuAl₂ structure)", "family": "metal films on borides", "design": {"metal": "Ce(111)", "substrate": "Ta2B(001):Ta"}, "method": "The DFT code. r²SCAN+rVV10 with PAW at 450 eV, with spin where the film is Fe, Co, Ni or Cr. A film of four planes (six for Ga, Sb and Bi) is strained to share a cell with the ceramic's slab, usually of up to 140 atoms. PET-MAD picks the best of 16 placings, and DFT relaxes the ceramic's upper half and the film's two nearest planes, with the rest of the film rigid. Each material's crystal and surface energy were calculated once beforehand, and aren't among a design's timed runs.", "check_against_measurements": {"summary": "The work of adhesion was compared with published wetting, mostly read at second hand (Samsonov 1973, Passerone 2006 and 2007, and others). Nearly all is of liquid drops, whose works were divided by 0.78, the median ratio of the liquids' measured tensions to the calculated surface energies. On 18 pairs, changes were 1.21 J/m² off, against 1.36 for predicting none. All 18 were calculated to wet fully, though 13 were measured at over 90°, perhaps on oxidised faces. Each value is then twice the metal's surface energy, whatever the substrate. With one disputed pair, Cu on TiB₂, the method is no better than predicting no change. The height is unchecked. Those pairs are all on TiB₂, ZrB₂ and HfB₂, so the other borides are unchecked, as are films of Sb, Bi and compounds.", "properties": {"work of adhesion": {"bar": "missed, with an error in a change of 1.21 J/m² where at most 0.45 was allowed, and 55% of signs right where 80% were needed", "least_change_taken_as_resolved": "1.3 J/m²"}}}, "no_result": "A structure did not settle.", "run_times": ["search of a film's placings with PET-MAD (112 atoms): 89 s on 16 vCPUs (AMD EPYC).", "r²SCAN+rVV10 relaxation of a slab, 9 runs (40 to 112 atoms): 4,047 to 6,217 s each on 16 vCPUs (AMD EPYC, Intel Xeon).", "r²SCAN+rVV10 relaxation of a slab (72 atoms): 178 s on 16 vCPUs (AMD EPYC)."]}